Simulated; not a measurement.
{"film": "Ru", "face": "Ru(0001)", "precursor": "Ru(CO)5", "co_reactants": ["HI", "H2"], "about": "A calculated cycle of thermal atomic layer deposition (ALD), in growth on one face of the film itself, so it says nothing of nucleation on another material. Its values are calculated, and use a measurement only where they say so. The precursor and the process may never have been tried, and volatility wasn't calculated. * marks an adsorbed species, (g) a gas and (s) a solid. Formulas show which atoms are joined, and no multiple bonds.", "caveat": "In rev-vdW-DF2's tests of this slab with Cl, CO and an adatom, a finer k-mesh than the energies' moved an energy of adsorption by up to 0.01 eV (0.5%), a wider cell (where the site was the same) by 0.01 eV (0.6%), and more held layers by 0.07 eV (3.3%), where the percentages are of those energies' mean size.", "series": ["Thermal ALD on Ru(0001) with HI and then H2, in which the metal's precursor changes", "Thermal ALD on Ru(0001) from Ru(CO)5, in which the co-reactant changes", "Thermal ALD from Ru(CO)5 and HI and then H2, in which the film or its face changes"], "conditions": "Ru(CO)5 at 10 Pa for 2 s, then HI at 100 Pa for 10 s, then H2 at 100 Pa for 10 s, each followed by 5 s in vacuum.", "method": {"slab": "The slab was cut from the crystal at rev-vdW-DF2's lattice (a = 2.711, c = 4.276 Å), and is 6.4 Å thick, with its lowest 50% of atoms held.", "dft": "Plane-wave PAW DFT in our DFT code. Each adsorbed fragment and each step was calculated alone on a slab about 11 to 14 Å wide. Learned potentials proposed poses and paths, and rev-vdW-DF2 gave the structures and the adsorbates' harmonic vibrations. r²SCAN+rVV10, optB88-vdW and RPBE are single points on those. optB88-vdW is close kin to rev-vdW-DF2, so their agreement shows little. RPBE has no dispersion, and can leave a molecule unbound on those structures, which acts as a false barrier to its landing, so its kinetics means little for bulky precursors.", "network": "The steps were listed by rule: the loss of each ligand, the scissions of small fragments, chosen transfers of H and of ligands, and the ways to volatile products. A step outside that list may be faster. A metal complex or silane that any of our cycles doses is taken only in the pose in which it lands, even where a step makes it on the face. Some have a form that is lower by 0.2 to about 2 eV, so such a step can be far too slow. No step here joins C* to C2*, which can matter. ", "rates": "Harmonic transition-state theory, on the adsorbates' own modes less a saddle's lowest, with those under 50 cm⁻¹ raised to that, and ideal gases with their full entropy. There's no tunnelling, and equivalent paths count once. Diffusion and a molecule's landing in its adsorbed state are assumed to have no barrier. An atom joins or leaves a solid, with no barrier, as a bare adatom. On a flat face a lone one usually lies well above the solid, so the last ligand may leave more easily at a real step or island. A metal atom can also do so with one of the face's O, as at a kink, and in a further run with one halogen. Either can give etching, which may or may not be real. Where DFT's layers of a compound film's own elements, or of Al or Zn, gather into islands, atoms also pass straight between those and the solids, which can speed etching as well as growth, though a step's values are a lone adatom's. Other atoms first have to leave theirs.", "simulation": "Our own mean-field rate equations, with 15 sites a nm² and nothing fitted to measurements, ran from the clean face for up to 100 cycles. Residues can go on building up for thousands, so even a growth that isn't marked as still changing may later fall, or stop. By-products never return, one with a metal, Si or B but no C or H leaves no faster than its vapour pressure in that functional allows (where it isn't also a reactant, and the calculated solids and 100 Pa of O2 can make it up; RPBE's is often many powers of ten above the others', and can give false etching), and the face keeps its structure. In a cycle, residues stay on top and block the face, and a solid that their chemical potentials favour is only noted. The precursor was also run by itself, on the steps that all its cycles on this face share, and once more with its metal's carbides, nitrides, oxides and phosphides free to grow and one atomic layer of the film within reach. Any carbon of its own can also become graphite, with no barrier, in a third such run, and in no other. In those three its own O, and its N except on a nitride, are crowded as its other fragments are. No other solid has a surface of its own, so the model can miss the growth of an oxide that ends a real window. The cycles ended sooner only where they repeated exactly, or were very slow to integrate. Any others are marked as still changing if their deposit varied by over 5% plus 0.005 atoms a nm² in the last 30, unless they swing. A swing's mean can depend on the time steps. Bare foreign adatoms that are under 1e-20 a site name no solid, unless the face also holds islands of them, or bare carbon chains.", "crowding": "A fragment's binding weakens as in DFT's layers of it, or of one with the same two or more atoms other than H, and steeply beyond the densest, which a small cell can make too sharp for a large ligand. Any other, and NH3, is raised by the layer's spreading pressure times its van der Waals footprint, and if it's volatile by at most its binding. Any attraction in DFT's layers is left out, unless single atoms gather into islands. A gas with a calculated vapour pressure counts as volatile above 1e-4 Pa, a sharp switch that can itself start or stop the growth. Only this cycle's own layers lend their curves, so another cycle on this face may crowd the same fragment differently. A molecule that may lie on top of the layer takes almost no room, so one that evaporates slowly can pile up past a layer. A metal complex's saddle is raised as its reactants are, and any other by the mean of its two sides. There are no hydrogen bonds between unlike species, so NH3 and H2O are hindered too much. In 5678 of our rev-vdW-DF2 calculations of a fragment or a saddle in a layer of another, made after this rule was chosen, the mean rise was 0.52 eV, and 0.80 eV by this rule, whose mean error was 0.50 eV (77% of the rises' mean size). 40% of those layers were of O, CO, Cl or F, and 75% on pure metals. A full layer can jam, since a step's products need their whole size in it, which can give a false lack of growth. Growth can be very sensitive to those sizes: making one residue 7% smaller cut one cycle's a hundredfold, and giving fragments that differ only in H their own sizes, in place of one, moved some onsets by over 200 K, in several functionals alike. The model also assumes that H crowds only H, that bare metal atoms crowd only each other, that a co-reactant's own O, N, halogen, Si, B, Al or Zn species crowd only each other (but for O beside a halide or oxide precursor), and that all the rest crowd each other. In DFT's layers those groups do crowd each other. The assumption stands in for a real layer's defects and for reactions on top of it, so the groups' amounts can add up to more than a real face holds. One further run has a single group."}, "checks_against_measurements": ["This model missed our pass mark against published processes (70% of each outcome right, and temperatures within 50 K, better than guessing their median and 75% in order). So did an earlier version, whose cases guided its changes. It ran at its own doses, on flat faces, and is fitted to no case, but wasn't built blind to any. Growth counted, self-limited or not, at any temperature that the paper tried, unless one foreign solid stayed favoured. The figures are rev-vdW-DF2's. Its new cases are too few for a pass. Of 6 processes that grew the metal, it grew it in 3, but all of those are just old cases with one more dose. In 6 that grew an oxide or a nitride, it grew no metal, but nothing else either. For 7 precursors, its temperatures of decomposition were a mean 219 K from the published ones (42% of the absolute temperature; +162 K with its sign), or 120 K (23%; +40 K) if their carbon can become graphite, against 85 K for guessing their median. Many of the published ones are only upper bounds, and one is disputed. On the old cases, which are no test of the changes, it grew the metal in 19 of the 24 that did (RPBE in 4, and rev-vdW-DF2 in 2 if every adsorbate crowds every other), and wrongly in 3 of the 11 that didn't. It was off by 78 K (16%; +58 K) in 18 lowest reported temperatures of growth, against 47 K for guessing, and by 267 K (50%; +255 K) in 8 of decomposition, or 126 K (24%; +37 K) with graphite, against 86 K. Temperatures outside 50 to 650 °C count as those ends, and without graphite 9 of the 15 precursors didn't decompose below 650 °C. Most of the processes that grew the metal burn the ligands of Ru, Rh or Ir, and none confirms the model's growth from a chloride, or of a silicide or an aluminide.", "Against the tabulated enthalpies of 26 whole reactions of 12 precursors (halides, carbonyls and RuO₄), for each molecule of precursor, the mean absolute error was 1.57 eV (47% of the mean size) in rev-vdW-DF2, 1.59 (47%) in r²SCAN+rVV10, 1.94 (57%) in optB88-vdW and 1.76 (52%) in RPBE. Every one was too far uphill in every method, so the methods' spread doesn't show this error. VASP repeated three of them in all but RPBE, and was a further 0.05 to 0.36 eV uphill (2% to 13% of the error). In rev-vdW-DF2, 93 differences between them of over 0.3 eV (5.1 on average) were 15% off, and 95% had the right sign. So rev-vdW-DF2 missed our pass mark (0.5 eV and 15%). For 3 that burn two precursors' ligands, the mean absolute error was 5.53 eV (8.9% of the mean size) in rev-vdW-DF2, 4.46 (7.1%) in r²SCAN+rVV10, 5.67 (9.1%) in optB88-vdW and 4.88 (7.8%) in RPBE. So rev-vdW-DF2 missed our pass mark (the same).", "Against 15 barriers of small molecules on Ru, Rh, Ir and NiAl, derived from measurements (three are those of functionals that match molecular beams, one of them RPBE), the mean absolute error was 0.41 eV (46% of the mean size) in rev-vdW-DF2, 0.50 (55%) in r²SCAN+rVV10, 0.35 (39%) in optB88-vdW and 0.16 (18%) in RPBE. On average rev-vdW-DF2 put the 7 from the gas 0.56 eV (77%) too low, the 5 splittings on the surface 0.29 eV (31%) too low and the 3 recombinations 0.28 eV (22%) too high. In rev-vdW-DF2, 29 differences between them of over 0.2 eV (0.87 on average) were 58% off, and 86% had the right sign. So rev-vdW-DF2 missed our pass mark (0.2 eV and 25%, with differences under 50% off and 85% right in sign). RPBE met it. Trends between faces are barely tested. No measured case had a halogen, a precursor or a large ligand, or was on Mo or a silicide.", "Against 9 binding energies of H, O and small molecules on Ru, Rh and Ir, derived from measurements, the mean absolute error was 0.33 eV (29% of the mean size) in rev-vdW-DF2, 0.49 (43%) in r²SCAN+rVV10, 0.33 (29%) in optB88-vdW and 0.29 (25%) in RPBE. In rev-vdW-DF2, all of them were too strong. RPBE's error is mostly that of NH₃ and two alkanes, which it binds too weakly or not at all. In rev-vdW-DF2, 7 differences between them of over 0.2 eV (0.61 on average) were 25% off, and 100% had the right sign. So rev-vdW-DF2 missed our pass mark (0.2 eV and 25%, with differences under 50% off and 85% right in sign). Trends between faces are barely tested. No measured case had a halogen, a precursor or a large ligand, or was on Mo or a compound."], "this_network": {"fragments": 45, "steps": {"with a saddle": 62, "with no saddle on their lowest proposed path": 2, "with an estimated top": 2, "dropped, since a fragment of theirs falls apart by itself": 1}, "layers": 11}, "how_steps_are_given": "Each functional's list is the reaction energy and the barrier (electronic, in eV), and log10 of the rate constant per second at 200, 300 and 400 °C. All are for the bare face, and count from reactants that lie apart, so crowding changes them. A rate is the constant times each reactant's coverage, and a landing's is for one site at its dose's pressure. The bonds and the prefactor are rev-vdW-DF2's, and the prefactor goes with the electronic barrier at 300 °C. The lists of fastest steps rank only scissions, chosen transfers and desorption, and not additions or most other reverse steps, which may be faster.", "cycle": {"simulation": "rev-vdW-DF2's at 75 °C", "outcome": "unlimited growth", "its last cycle's balance for each Ru atom, to two figures, without traces but with side reactions, which an endless supply of gas can make huge": "Ru(CO)5(g) → Ru(s) + 5 CO(g)", "route": "One closed route along that cycle's net flows, for one unit of Ru. Others run beside it, so its net reaction needn't be the balance. On balance this route takes up no HI and H2.", "net": {"reaction": "Ru(CO)5(g) → Ru(s) + 5 CO(g)", "electronic energy, and free energy at 200, 300 and 400 °C with each gas at 1 bar, in eV": {"rev-vdW-DF2": [3.42, 0.5, -0.06, -0.6], "r²SCAN+rVV10": [3.63, 0.71, 0.15, -0.39], "optB88-vdW": [3.33, 0.4, -0.15, -0.7], "RPBE": [3.18, 0.25, -0.3, -0.85]}, "agreement": "The functionals disagree on the sign at 300 °C, where they differ by up to 0.45 eV, or 273% of its mean size.", "by_other_methods": {"about": "Enthalpy at 298 K, partly from measurement. The gases and the solid's free atoms are in each method, in Gaussians, with rev-vdW-DF2's vibrations. The atoms condense by their elements' measured enthalpies of sublimation (CRC Handbook, 2000), and a compound forms from its elements in rev-vdW-DF2. It has no spin–orbit coupling, whose lowering of a heavy atom would put deposition further downhill. No rate or simulation uses it. Against the tabulated enthalpies of 12 reductions of gaseous halides and oxides by H₂, the mean absolute error was 0.46 eV (20% of the mean size) in ωB97M-V, 0.55 (23%) in ωB97M(2) and 0.35 (15%) in CCSD(T). So ωB97M-V missed our pass mark (0.5 eV and 15%). On the 26 reactions by which the slabs' methods were checked, the mean absolute error was 0.72 eV (21% of the mean size) in ωB97M-V, 0.85 (25%) in ωB97M(2) and 0.32 (9.4%) in CCSD(T). On the 3 that burn ligands, the mean absolute error was 1.68 eV (2.7% of the mean size) in ωB97M-V, 1.68 (2.7%) in ωB97M(2) and 0.32 (2.1%) in CCSD(T) (on the 1 that gave a value). No scored case had Rh or Ir.", "enthalpy_at_25_°C_eV": {"CCSD(T)": 1.84, "ωB97M-V": 1.41, "ωB97M(2)": 2.31}}}, "doses": [{"dose": "Ru(CO)5", "sum": "Ru(CO)5(g) → Ru(s) + 5 CO(g)", "steps": [{"step": "Ru(CO)5(g) → Ru(CO)5*", "rev-vdW-DF2": [-4.55, 0.0, 3.7, 3.7, 3.6], "r²SCAN+rVV10": [-5.32, 0.0, 3.7, 3.7, 3.6], "optB88-vdW": [-4.32, 0.0, 3.7, 3.7, 3.6], "RPBE": [-2.15, 0.0, 3.7, 3.7, 3.6]}, {"step": "Ru(CO)5* → Ru(CO)4* + CO*, with no saddle by assumption", "note": "Many starts of Ru(CO)5* fell apart as they relaxed on the learned potential PET-MAD, so the simulation lets it split and rejoin with no saddle, beside any path that has one. DFT didn't test that.", "reaction_energy_eV": {"rev-vdW-DF2": -0.22, "r²SCAN+rVV10": -0.18, "optB88-vdW": -0.19, "RPBE": -0.45}}, {"step": "Ru(CO)4* → Ru(CO)3* + CO*", "rev-vdW-DF2": [-0.49, 0.24, 11.0, 11.5, 11.9], "r²SCAN+rVV10": [-0.46, 0.36, 9.8, 10.5, 11.0], "optB88-vdW": [-0.59, 0.1, 12.5, 12.8, 12.9], "RPBE": [-0.72, 0.0, 13.0, 13.1, 13.1], "bonds_at_the_saddle": "Ru–O 2.75 Å", "log10_prefactor": 13.6}, {"step": "Ru(CO)3* → Ru(CO)2* + CO*", "note": "Its top isn't a converged saddle, but is held where a learned potential's was.", "rev-vdW-DF2": [-0.11, 0.21, 11.0, 11.3, 11.6], "r²SCAN+rVV10": [-0.18, 0.24, 10.7, 11.1, 11.4], "optB88-vdW": [-0.08, 0.23, 10.8, 11.2, 11.5], "RPBE": [-0.05, 0.26, 10.4, 10.9, 11.2], "log10_prefactor": 13.2}, {"step": "Ru(CO)2* → Ru(CO)* + CO*", "rev-vdW-DF2": [0.18, 0.41, 9.1, 9.9, 10.5], "r²SCAN+rVV10": [0.25, 0.51, 8.0, 9.0, 9.7], "optB88-vdW": [0.07, 0.33, 10.0, 10.6, 11.1], "RPBE": [-0.23, 0.13, 12.1, 12.4, 12.6], "bonds_at_the_saddle": "Ru–O 3.27 Å", "log10_prefactor": 13.5}, {"step": "Ru(CO)* → Ru* + CO*", "rev-vdW-DF2": [-0.19, 0.27, 10.0, 10.5, 10.9], "r²SCAN+rVV10": [-0.21, 0.27, 9.9, 10.5, 10.8], "optB88-vdW": [-0.22, 0.26, 10.1, 10.5, 10.9], "RPBE": [-0.22, 0.31, 9.6, 10.2, 10.6], "bonds_at_the_saddle": "Ru–C 2.84 Å", "log10_prefactor": 12.9}, {"step": "CO* → CO(g)", "times": "5", "rev-vdW-DF2": [2.03, 2.03, -5.3, -1.7, 0.8], "r²SCAN+rVV10": [2.22, 2.22, -7.3, -3.4, -0.6], "optB88-vdW": [1.99, 1.99, -4.8, -1.3, 1.1], "RPBE": [1.65, 1.65, -1.2, 1.7, 3.7], "log10_prefactor": 16.2}, {"step": "Ru* → Ru(s)", "reaction_energy_eV": {"rev-vdW-DF2": -1.34, "r²SCAN+rVV10": -1.37, "optB88-vdW": -1.26, "RPBE": -1.24}}]}]}, "competing_reactions": {"fastest_steps_of_each_reactant_and_ligand": {"Ru(CO)5*": [{"step": "Ru(CO)5* → Ru(CO)4* + CO*", "rev-vdW-DF2": [-0.22, 0.04, 12.5, 12.6, 12.6], "r²SCAN+rVV10": [-0.18, 0.08, 12.0, 12.2, 12.3], "optB88-vdW": [-0.19, 0.01, 12.8, 12.8, 12.8], "RPBE": [-0.45, 0.0, 13.0, 13.1, 13.1], "bonds_at_the_saddle": "Ru–O 2.89 Å", "log10_prefactor": 12.9}, {"step": "Ru(CO)5* → Ru(CO)5(g)", "rev-vdW-DF2": [4.55, 4.55, -28.8, -20.4, -14.5], "r²SCAN+rVV10": [5.32, 5.32, -37.0, -27.1, -20.2], "optB88-vdW": [4.32, 4.32, -26.4, -18.4, -12.8], "RPBE": [2.15, 2.15, -3.3, 0.7, 3.5], "log10_prefactor": 19.6}], "HI*": [{"step": "HI* → H* + I*", "note": "Its top isn't a converged saddle, but is held where a learned potential's was.", "rev-vdW-DF2": [-2.42, 0.0, 12.5, 12.5, 12.5], "r²SCAN+rVV10": [-2.64, 0.0, 12.5, 12.5, 12.5], "optB88-vdW": [-2.32, 0.0, 12.4, 12.4, 12.4], "RPBE": [-2.24, 0.02, 12.3, 12.3, 12.3], "log10_prefactor": 12.5}, {"step": "HI* + O* → OH* + I*", "rev-vdW-DF2": [-1.69, 0.02, 12.2, 12.2, 12.2], "r²SCAN+rVV10": [-1.84, 0.02, 12.1, 12.1, 12.1], "optB88-vdW": [-1.62, 0.02, 12.2, 12.2, 12.2], "RPBE": [-1.57, 0.07, 11.6, 11.7, 11.8], "bonds_at_the_saddle": "I–H 1.71 Å, H–O 1.71 Å", "log10_prefactor": 12.3}, {"step": "HI* → HI(g)", "rev-vdW-DF2": [0.78, 0.78, 6.7, 8.0, 8.9], "r²SCAN+rVV10": [0.9, 0.9, 5.5, 7.0, 8.1], "optB88-vdW": [0.77, 0.77, 6.8, 8.1, 9.0], "RPBE": [0.17, 0.17, 13.0, 13.1, 13.1], "log10_prefactor": 14.9}], "H2*": [{"step": "H2* → 2 H*", "rev-vdW-DF2": [-0.71, 0.04, 13.0, 13.1, 13.1], "r²SCAN+rVV10": [-0.77, 0.02, 13.0, 13.1, 13.1], "optB88-vdW": [-0.67, 0.05, 13.0, 13.1, 13.1], "RPBE": [-0.66, 0.04, 13.0, 13.1, 13.1], "bonds_at_the_saddle": "H–H 1.18 Å", "log10_prefactor": 13.4}, {"step": "H2* → H2(g)", "rev-vdW-DF2": [0.52, 0.52, 9.1, 9.9, 10.5], "r²SCAN+rVV10": [0.69, 0.69, 7.3, 8.5, 9.3], "optB88-vdW": [0.44, 0.44, 9.9, 10.6, 11.1], "RPBE": [0.28, 0.28, 11.6, 12.0, 12.3], "log10_prefactor": 14.5}], "CO*": [{"step": "CO* → CO(g)", "values": "as above"}, {"step": "CO* → C* + O*", "rev-vdW-DF2": [-0.25, 2.03, -8.7, -5.1, -2.5], "r²SCAN+rVV10": [-0.44, 2.07, -9.1, -5.4, -2.8], "optB88-vdW": [-0.18, 2.13, -9.8, -5.9, -3.2], "RPBE": [0.21, 2.42, -12.9, -8.5, -5.4], "bonds_at_the_saddle": "C–O 1.77 Å", "log10_prefactor": 12.8}]}, "the_precursor_alone": {"about": "One dose and purge of the precursor on the clean face at 400 °C, in rev-vdW-DF2's simulation.", "gases_given_off_less_taken_up_per_nm2": {"CO(g)": 650000, "Ru(CO)5(g)": -130000}, "left_on_each_nm2": {}, "one_of_its_routes": "Ru(CO)5(g) → Ru(s) + 5 CO(g)", "steps": [{"step": "Ru(CO)5(g) → Ru(CO)5*", "values": "as above"}, {"step": "Ru(CO)5* → Ru(CO)4* + CO*, with no saddle by assumption", "values": "as above"}, {"step": "Ru(CO)4* → Ru(CO)3* + CO*", "values": "as above"}, {"step": "Ru(CO)3* → Ru(CO)2* + CO*", "values": "as above"}, {"step": "Ru(CO)2* → Ru(CO)* + CO*", "values": "as above"}, {"step": "Ru(CO)* → Ru* + CO*", "values": "as above"}, {"step": "CO* → CO(g)", "times": "5", "values": "as above"}, {"step": "Ru* → Ru(s)", "values": "as above"}]}, "by_thermodynamics": {"about": "Each reactant's most favourable overall reaction by itself or with the film, whatever its rate, among the calculated solids and this network's gases, by rev-vdW-DF2's free energy at 300 °C.", "Ru(CO)5": {"reaction": "Ru(CO)5(g) → Ru(s) + 5/2 C(s) + 5/2 CO2(g)", "electronic energy, and free energy at 200, 300 and 400 °C with each gas at 1 bar, in eV": {"rev-vdW-DF2": [-2.92, -3.33, -3.42, -3.5], "r²SCAN+rVV10": [-3.01, -3.42, -3.51, -3.6], "optB88-vdW": [-2.74, -3.15, -3.24, -3.33], "RPBE": [-2.17, -2.57, -2.67, -2.75]}, "agreement": "The functionals agree on the sign at 300 °C, where they differ by up to 0.84 eV, or 26% of its mean size."}, "HI": "none", "H2": "none"}, "decomposition_in_the_gas": {"method": "Single points in Gaussian bases in our DFT code, on PBE0-D3(BJ) structures, for the single steps that a search with the learned potential OrbMol-v2 found likeliest. Saddles have transition-state theory's rates, and bonds that break without one a ceiling, from rejoining at every collision. The rates are for 10 Pa of the vapour in 100 Pa of N2, and are forward ones alone, so less is lost where the products rejoin. Surfaces, chains and routes of several steps aren't counted, and can be far faster. Against 5 measured rates of silanes' and aluminium alkyls' eliminations at high pressure, the rates were off by a mean factor of 18.1 in ωB97M-V, 19.8 in PBE0-D3(BJ) and 86.0 in r²SCAN-D4. As free-energy barriers, in ωB97M-V, 8 differences between them of over 0.2 eV (0.68 on average) were 29% off, and 100% had the right sign. So ωB97M-V missed our pass mark (tenfold, with differences under 50% off and 85% right in sign). No transition metal's rate was checked, nor the slowing at low pressure. These rates aren't in the simulation.", "Ru(CO)5": {"fastest_at_400_°C": "Ru(CO)5 → Ru(CO)4 + CO", "log10 of a ceiling on the calculated channels' forward rate per second at 200, 300 and 400 °C": {"ωB97M-V": [3.6, 5.0, 5.8], "PBE0-D3(BJ)": [2.6, 4.4, 5.4], "r²SCAN-D4": [2.2, 4.2, 5.2], "ωB97M(2)": [2.8, 4.5, 5.4], "CCSD(T)": [3.7, 5.1, 5.8]}}, "HI": {"fastest_at_400_°C": "HI → H + I", "log10 of a ceiling on the calculated channels' forward rate per second at 200, 300 and 400 °C": {"ωB97M-V": [-24.1, -18.8, -15.0], "PBE0-D3(BJ)": [-24.3, -18.9, -15.1], "r²SCAN-D4": [-24.6, -19.2, -15.3], "ωB97M(2)": [-24.9, -19.4, -15.6], "CCSD(T)": [-25.1, -19.6, -15.7]}}, "H2": {"fastest_at_400_°C": "H2 → 2 H", "log10 of a ceiling on the calculated channels' forward rate per second at 200, 300 and 400 °C": {"ωB97M-V": [-39.8, -31.6, -25.8], "PBE0-D3(BJ)": [-38.0, -30.1, -24.5], "r²SCAN-D4": [-39.4, -31.3, -25.6], "ωB97M(2)": [-39.8, -31.6, -25.8], "CCSD(T)": [-40.2, -31.9, -26.1]}}}}, "simulated_growth": {"about": "Simulated every 25 °C. Growth is the metal's atoms a nm² in the last cycle, and counts from 0.15. It's unlimited, as in chemical vapour deposition, if it's over 30 or if a dose of the precursor by itself still deposits over a quarter as much after 200 to 1,900 s of it, on the shared steps, which lack any traps or routes that this cycle's add. That deposit may then still be changing, by tenfold or more. What one reactant deposits otherwise is named at about that share, and etching is a net loss of the metal. Such rates assume an endless supply of gas. Self-limited growth needn't be saturated, since the cycle may clear the residues that stop a reactant by itself. A window is where growth is self-limited, the metal's share of the deposit is within 9 at.% of the film's, the precursor doesn't go on depositing with its residues, and no foreign solid is named. One is named only if it's favoured at the end of every dose (in unlimited growth, of the precursor's), among the elements and the incomplete set of compounds, nearly all binary, that were calculated. The face also has to hold over one atom a nm² of each of its foreign elements, even if only in whole ligands, so a solid may be favoured within a window too. Of several, the one that gains most for each of its atoms is named, though another may be more stable. All four functionals put every checked deposition from a halide, a carbonyl or RuO4 too far uphill, by about half of its enthalpy's mean size, so a lack of growth, or etching, may be false even where they agree.", "doubt": "The precursor's carbon has no sink in the model's main runs, so any that stays shuts the face, and limits the growth by assumption. A lack of deposition by the precursor alone, or a window's upper end, is therefore no sign that it's stable. In the other limit, if its carbon can also become graphite with no barrier, which may be too easy, the precursor alone first goes on depositing at 75 °C in rev-vdW-DF2. Only bare C atoms and chains become graphite, so any other fragments can jam the face, and delay that by over 100 K. Growth counts as self-limited at 125 °C in r²SCAN+rVV10, though it's unlimited at a lower temperature. Only thresholds tell the two apart, so it may still rise in step with the dose.", "rev-vdW-DF2": {"outcomes": {"50 °C": "no growth of Ru", "75 to 175 °C": "unlimited growth", "200 to 650 °C": "unlimited growth, with solid C favoured"}, "°C": [100, 150, 200, 250, 300, 350, 400], "Ru in a cycle": [3.2, 57, 1500, 20000, 130000, 140000, 130000], "Ru from the precursor alone, with no sink for its carbon": [3.2, 57, 1500, 20000, 130000, 140000, 130000], "Ru from the precursor alone, if its residues can form solids, and its carbon graphite, with no barrier": [3.2, 57, 1500, 20000, 130000, 140000, 130000], "C left in broken ligands by its first dose": [0, 0, 0, 0, 0, 0, 0], "at_50_°C_where_the_cycles_give_no_growth": {"left_on_each_nm2": {"H*": 9.5, "I*": 6.9, "Ru(CO)5*": 2.6, "CO*": 1.6}, "most_limiting_step": "CO* → CO(g), in the dose and purge of Ru(CO)5. Its barrier on the bare face is 2.03 eV. Made ten times faster both ways, it raises the growth a few cycles later from 0.12 to 0.39, the most of 4 tried that pile up no residue. Over the last 20 of 200 more cycles the mean growth is 0.39 with that haste, and 0.12 without."}}, "r²SCAN+rVV10": {"outcomes": {"50 to 75 °C": "no growth of Ru", "100 °C": "unlimited growth", "125 °C": "self-limited growth", "150 to 650 °C": "unlimited growth, with solid C favoured"}, "°C": [100, 150, 200, 250, 300, 350, 400], "Ru in a cycle": [0.24, 5.2, 100, 2000, 22000, 130000, 130000], "Ru from the precursor alone, with no sink for its carbon": [0.066, 5.2, 100, 2000, 22000, 130000, 130000], "Ru from the precursor alone, if its residues can form solids, and its carbon graphite, with no barrier": [0.066, 5.2, 100, 2000, 22000, 130000, 130000], "C left in broken ligands by its first dose": [0, 0, 0, 0, 0, 0, 0.009], "at_75_°C_where_the_cycles_give_no_growth": {"left_on_each_nm2": {"H*": 13, "I*": 6.9, "Ru(CO)5*": 3.2, "CO*": 0.078}, "most_limiting_step": "CO* → CO(g), in the dose and purge of Ru(CO)5. Its barrier on the bare face is 2.22 eV. Made ten times faster both ways, it raises the growth a few cycles later from 0.023 to 0.074, the most of 5 tried that pile up no residue. Over the last 20 of 200 more cycles the mean growth is 0.074 with that haste, and 0.023 without."}}, "optB88-vdW": {"outcomes": {"50 to 200 °C": "unlimited growth", "225 to 650 °C": "unlimited growth, with solid C favoured"}, "°C": [100, 150, 200, 250, 300, 350, 400], "Ru in a cycle": [5.5, 210, 4700, 50000, 140000, 140000, 130000], "Ru from the precursor alone, with no sink for its carbon": [5.5, 210, 4700, 50000, 140000, 140000, 130000], "Ru from the precursor alone, if its residues can form solids, and its carbon graphite, with no barrier": [5.5, 210, 4700, 50000, 140000, 140000, 130000], "C left in broken ligands by its first dose": [0, 0, 0, 0, 0, 0, 0]}, "RPBE": {"outcomes": {"50 to 650 °C": "unlimited growth"}, "°C": [100, 150, 200, 250, 300, 350, 400], "Ru in a cycle": [770, 15000, 130000, 150000, 140000, 140000, 130000], "Ru from the precursor alone, with no sink for its carbon": [770, 15000, 130000, 150000, 140000, 140000, 130000], "Ru from the precursor alone, if its residues can form solids, and its carbon graphite, with no barrier": [770, 15000, 130000, 150000, 140000, 140000, 130000], "C left in broken ligands by its first dose": [0, 0, 0, 0, 0, 0, 0]}, "rev-vdW-DF2, if every adsorbate crowds every other": {"50 °C": "no growth of Ru", "75 °C": "unlimited growth", "100 °C": "no growth of Ru", "125 to 650 °C": "unlimited growth"}, "rev-vdW-DF2, if a metal atom can join or leave the film with one halogen, as at a kink": {"50 °C": "no growth of Ru", "75 to 175 °C": "unlimited growth", "200 to 650 °C": "unlimited growth, with solid C favoured"}}, "one_simulated_cycle": {"about": "Cycle 30 of rev-vdW-DF2's simulation at 75 °C, on each nm². Only the largest amounts are given.", "doses": [{"dose": "Ru(CO)5", "gases_given_off_less_taken_up": {"CO(g)": 6.2, "Ru(CO)5(g)": -1.5, "H2(g)": 0.68}, "left_after_its_purge": {"I*": 6.9, "H*": 4.0, "CO*": 3.0, "Ru(CO)5*": 2.1, "Ru(CO)4*": 0.13}}, {"dose": "HI", "gases_given_off_less_taken_up": {"CO(g)": 0.62, "H2(g)": 0.052, "Ru(CO)5(g)": 0.038}, "left_after_its_purge": {"I*": 6.9, "CO*": 5.0, "H*": 3.9, "Ru(CO)5*": 1.5, "Ru(CO)4*": 0.14}}, {"dose": "H2", "gases_given_off_less_taken_up": {"H2(g)": -0.73, "CO(g)": 0.51}, "left_after_its_purge": {"I*": 6.9, "CO*": 6.6, "H*": 5.3, "Ru(CO)5*": 1.1, "Ru(CO)4*": 0.14}}]}, "simulated_window_up_to_400_°C": {"rev-vdW-DF2": "none", "r²SCAN+rVV10": "125 °C", "optB88-vdW": "none", "RPBE": "none", "agreement": "The functionals disagree on whether there is one.", "rev-vdW-DF2, if every adsorbate crowds every other": "none", "rev-vdW-DF2, if a metal atom can join or leave the film with one halogen, as at a kink": "none", "what the precursor's own deposition leaves of each window if its carbon can also become graphite with no barrier": {"r²SCAN+rVV10": "125 °C"}}}